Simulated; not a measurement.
{"formula": "C15H11NO3S", "space_group": "P-1", "property": "effective masses", "method": {"name": "r²SCAN+rVV10 without spin–orbit coupling or phonons, as the bare bands' conductivity masses, averaged over each edge's carriers at 300 K", "program": "The DFT code and BoltzTraP2 26.3.1"}, "notes": ["A carrier's mass is the harmonic mean over directions.", "The distance to the next band is the least at one k-point, among the states within 0.1 eV of the edge.", "A density-of-states mass gives the effective density of states at 300 K, and can lie under the conductivity mass where a band isn't parabolic.", "Values are capped at 50 mₑ. A heavier mass is only rough, and the interpolation's noise can make it far too light.", "Coordinates of k are in the reciprocal axes of the conventional cell.", "The remaining notes are on the crystal's structure and ground state.", "In a crystal of molecules, the gap in r²SCAN+rVV10 was typically 35 to 45% narrower than by G₀W₀ in our tests."], "structure": {"cell": {"a": 8.133, "b": 8.409, "c": 11.144, "alpha": 107.06, "beta": 92.95, "gamma": 116.02}, "sites": [["C", "2i", 0.0229, 0.202, 0.3463], ["C", "2i", 0.0708, 0.2362, 0.4772], ["C", "2i", 0.1117, 0.3199, 0.8509], ["C", "2i", 0.1238, 0.4942, 0.8605], ["C", "2i", 0.1434, 0.1789, 0.2672], ["C", "2i", 0.1986, 0.7312, 0.4818], ["C", "2i", 0.2017, 0.2992, 0.9509], ["C", "2i", 0.2272, 0.644, 0.9731], ["C", "2i", 0.2338, 0.2385, 0.5267], ["C", "2i", 0.2661, 0.8425, 0.0106], ["C", "2i", 0.3069, 0.4523, 0.0641], ["C", "2i", 0.3077, 0.1837, 0.3164], ["C", "2i", 0.3169, 0.6237, 0.0731], ["C", "2i", 0.35, 0.2111, 0.4466], ["C", "2i", 0.415, 0.8083, 0.1789], ["H", "2i", 0.0319, 0.199, 0.7639], ["H", "2i", 0.0567, 0.5114, 0.7823], ["H", "2i", 0.1055, 0.8063, 0.6948], ["H", "2i", 0.1075, 0.1552, 0.1662], ["H", "2i", 0.17, 0.6251, 0.527], ["H", "2i", 0.1921, 0.163, 0.9404], ["H", "2i", 0.2548, 0.6966, 0.3971], ["H", "2i", 0.2984, 0.8706, 0.5503], ["H", "2i", 0.2669, 0.2604, 0.6276], ["H", "2i", 0.3795, 0.4373, 0.1409], ["H", "2i", 0.4742, 0.2103, 0.4851], ["O", "2i", 0.0303, 0.7293, 0.4363], ["O", "2i", 0.2179, 0.9175, 0.9491], ["O", "2i", 0.4922, 0.1505, 0.7178], ["N", "2i", 0.3772, 0.9342, 0.1363], ["S", "2i", 0.4703, 0.1704, 0.2202]], "relaxed_in": "r²SCAN+rVV10", "starting_structure": "a measured one from the Crystallography Open Database"}, "values": {"electron_mass_mₑ": 3.9, "electron_masses_by_direction_mₑ": {"at 8° from b": 1.9, "at 15° from the normal to the bc plane": 4.5, "normal to the ab plane": "over 50"}, "electron_density_of_states_mass_mₑ": 4.2, "effective_density_of_conduction_states_at_300_K_per_cm3": 2.2e+20, "conduction_bottom_at": "zone-boundary point k = (0, 0.5, −0.5)", "distance_to_the_next_conduction_band_eV": 0.17, "hole_mass_mₑ": 9.0, "hole_masses_by_direction_mₑ": {"at 21° from the normal to the ac plane": 6.0, "at 3° from a": 6.5, "at 2° from the normal to the ab plane": "over 50"}, "hole_density_of_states_mass_mₑ": 6.5, "effective_density_of_valence_states_at_300_K_per_cm3": 4.1e+20, "valence_top_at": "zone-boundary point k = (0.5, 0, 0)", "distance_to_the_next_valence_band_eV": 0.04}, "ground_state": {"method": "r²SCAN+rVV10", "program": "dft", "energy_above_hull_meV_per_atom": 243, "magnetic_order": "none"}, "notes_on_the_results": {"notes": ["Electrons, whose edge lies at the zone-boundary point k = (0, 0.5, −0.5): 1.85 mₑ at 8° from b, 4.51 at 15° from the normal to the bc plane and 230 normal to the ab plane, with a harmonic mean of 3.91. Their density-of-states mass, with all bands and valleys, is 4.23 mₑ. At the edge's own wavevector, the next band lies 0.31 eV higher. Among the states within 0.1 eV of the edge, that vertical distance falls to about 0.17 eV.", "Holes, whose edge lies at the zone-boundary point k = (0.5, 0, 0): 6.00 mₑ at 21° from the normal to the ac plane, 6.53 at 3° from a and 83 at 2° from the normal to the ab plane, with a harmonic mean of 9.04. Their density-of-states mass, with all bands and valleys, is 6.47 mₑ. At the edge's own wavevector, the next band lies 0.21 eV lower. Among the states within 0.1 eV of the edge, that vertical distance falls to about 0.04 eV.", "The remaining notes are on the crystal's structure and ground state.", "Its volume ends 6% smaller than in the measured structure from which it began. The calculation leaves out thermal and zero-point expansion."], "on_the_method": {"known_error": "We have no test on crystals of molecules or on bands as narrow as its electrons' and holes', whose masses depend strongly on the functional, and whose real carriers often hop as small polarons."}}, "run_times": {"this_property": ["r²SCAN+rVV10 single point with band energies, 5 runs (62 atoms, 18 k-points): from 11 s (bands at 46 k-points) to 91 s (bands at 320 k-points) on 16 vCPUs, summing to 3.6 min.", "BoltzTraP2, band interpolation and Boltzmann transport (62 atoms, 4 bands, 307 irreducible k-points): 3 s on 4 vCPUs (Intel Xeon).", "Together these used 57 vCPU-minutes."]}}